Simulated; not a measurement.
{"formula": "La3PaS7", "space_group": "Cmcm", "property": "orbital make-up of the electronic states", "method": {"name": "r²SCAN+rVV10, with Löwdin's projections of the states", "program": "our DFT code", "known_error": "In our tests on 61 crystals, our DFT code and VASP agreed within 0.05 eV on a centre and 1 point on a share nine times in ten, but another choice of orbitals often changes a share by 10 to 60% of itself, and typically moves a centre by 0.1 eV, or by 0.3 for an early metal's d and 0.7 for a metal's p."}, "notes": ["Our DFT code projects the states on free atoms' orbitals, made orthogonal by Löwdin's method, and our own script averages over energy, so counts and shares are approximate.", "A shell's centre is the mean energy of the middle 80% of its filled states, over all its element's atoms, and its marks are the means around their 10% and 90% points. Its count includes its share of the bonds, so a formally empty shell has one too.", "In reality the 5f states of Pa are much changed by spin–orbit coupling and by correlation, which are left out, so their figures are only a rough guide.", "The shares of the highest filled and the lowest empty state are means over any states that are degenerate with them. Those within 0.3 eV can differ, since a flatter band nearby can outweigh that state.", "The rest of the states lies in shells that aren't named, such as most elements' outer s, or in no orbital, as between the atoms. Most metals' empty p shells aren't projected on, so their neighbours' counts and shares take in part of that weight.", "The d shells of La and Pa are wide enough to take in part of the neighbours' states, so their weight in the filled states can be too high.", "The f shell of La is empty in the free atom, so its count is mixed in from other states, and its weight in the filled states depends much on the projection.", "The remaining notes are on the crystal's structure and ground state.", "Few compounds of Pa have been made, so a missing competing phase is likelier than usual.", "The gap in r²SCAN+rVV10 is typically 20 to 30% too narrow, by our tests.", "With spin–orbit coupling a gap in r²SCAN+rVV10 is usually too narrow, so it needn't be nearer the real one than the gap without."], "structure": {"cell": {"a": 9.28, "b": 13.392, "c": 9.631}, "sites": [["La", "4a", 0, 0, 0], ["La", "8g", 0.2296, 0.2721, 0.25], ["Pa", "4b", 0, 0.5, 0], ["S", "4c", 0, 0.1345, 0.25], ["S", "4c", 0, 0.4212, 0.25], ["S", "4c", 0, 0.8724, 0.25], ["S", "16h", 0.2116, 0.3737, 0.5298]], "relaxed_in": "r²SCAN+rVV10", "starting_structure": "a calculated one from the Alexandria database"}, "values": {"filled_shells": {"La 5d": {"electrons_per_atom": 1.7, "centre_eV": null, "lower_mark_eV": null, "upper_mark_eV": -1.0}, "La 4f": {"electrons_per_atom": 0.2, "centre_eV": -1.26, "lower_mark_eV": -4.2, "upper_mark_eV": -0.4}, "Pa 6d": {"electrons_per_atom": 2.7, "centre_eV": null, "lower_mark_eV": null, "upper_mark_eV": -1.7}, "Pa 5f": {"electrons_per_atom": 1.7, "centre_eV": -1.54, "lower_mark_eV": -3.6, "upper_mark_eV": -0.6}, "S 3p": {"electrons_per_atom": 4.6, "centre_eV": -1.99, "lower_mark_eV": -3.4, "upper_mark_eV": -0.7}}, "shares_within_0.3_eV_of_the_valence_band_top_percent": {"S 3p": 84, "La 5d": 6, "La 4f": 4, "Pa 5f": 3, "Pa 6d": 1, "the rest": 3}, "shares_within_0.3_eV_of_the_conduction_band_bottom_percent": {"Pa 5f": 91, "La 5d": 3, "S 3p": 2, "La 4f": 1, "Pa 6d": 1, "the rest": 2}, "shares_of_the_highest_filled_state_percent": {"S 3p": 88, "La 4f": 5, "La 5d": 4, "Pa 6d": 1, "the rest": 2}, "shares_of_the_lowest_empty_state_percent": {"Pa 5f": 88, "La 5d": 7, "S 3p": 2, "La 4f": 1, "the rest": 2}}, "ground_state": {"method": "r²SCAN+rVV10", "program": "our DFT code", "energy_above_hull_meV_per_atom": 54, "magnetic_order": "none"}, "notes_on_the_results": {"notes": ["Part of La 5d lies far down, among the s bands, which pull its lower mark down to −11.3 eV, and can pull its centre too, which comes out at −3.29 eV, so neither is given as a value.", "Part of Pa 6d lies far down, among the s bands, which pull its lower mark down to −12.0 eV, and can pull its centre too, which comes out at −4.69 eV, so neither is given as a value.", "Energies are from the valence-band top, and states are counted down to −12 eV, or −17 for La 5d, Pa 6d and S 3p. A shell may have gaps between its marks, so its centre is a mean and needn't be a level. Weight in a distant band can pull a mark far out, and the centre too."]}, "run_times": {"this_property": ["Our DFT code, r²SCAN+rVV10 single point with density of states (22 atoms, 48 k-points, 384-point k-mesh for the density of states): 70 s on 16 vCPUs (Intel Xeon)."]}}